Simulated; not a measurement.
{"formula": "Tl3Mn2Cl7", "space_group": "I4/mmm", "property": "effective masses", "method": {"name": "r²SCAN+U+rVV10 without spin–orbit coupling or phonons, as the bare bands' conductivity masses, averaged over each edge's carriers at 300 K", "program": "The DFT code and BoltzTraP2 26.3.1"}, "notes": ["A carrier's mass is the harmonic mean over directions.", "The distance to the next band is the least at one k-point, among the states within 0.1 eV of the edge.", "The masses are averaged over magnetic domains.", "Spin–orbit coupling on its heavy atoms can change the masses markedly.", "The moments are held in their order, which a real crystal may have lost at 300 K. Another order, even of nearly the same energy, can halve or double a heavy mass.", "Values are capped at 50 mₑ. A heavier mass is only rough, and the interpolation's noise can make it far too light.", "These masses can depend strongly on the U, and with the same U two codes differed by a quarter in one of our tests. Real carriers in such a crystal may hop as small polarons, which are left out.", "The remaining notes are on the crystal's structure and ground state.", "In our tests on five chlorides and bromides, the gap in r²SCAN with a U was up to 1.5 eV too narrow.", "With spin–orbit coupling a gap in r²SCAN+U+rVV10 is usually too narrow, so it needn't be nearer the real one than the gap without.", "r²SCAN+U+rVV10 can choose the wrong magnetic order, or give one to a crystal that really has none."], "caution": "Some of these results are doubtful; see the notes after them.", "structure": {"cell": {"a": 4.98, "c": 25.605}, "sites": [["Tl", "2a", 0, 0, 0], ["Tl", "4e", 0, 0, 0.182], ["Mn", "4e", 0, 0, 0.4006], ["Cl", "2b", 0, 0, 0.5], ["Cl", "4e", 0, 0, 0.3038], ["Cl", "8g", 0, 0.5, 0.0952]], "relaxed_in": "r²SCAN+U+rVV10 (U = 1.7 eV on Mn)", "starting_structure": "a calculated one from the Alexandria database"}, "values": {"electron_mass_mₑ": 0.64, "electron_masses_by_direction_mₑ": {"in the ab plane": 0.43, "along c": "over 50"}, "electron_density_of_states_mass_mₑ": 2.0, "effective_density_of_conduction_states_at_300_K_per_cm3": 7.1e+19, "distance_to_the_next_conduction_band_of_its_spin_eV": 0.0, "hole_mass_mₑ": 4.1, "hole_masses_by_direction_mₑ": {"in the ab plane": 9.6, "along c": 1.9}, "hole_density_of_states_mass_mₑ": 8.6, "effective_density_of_valence_states_at_300_K_per_cm3": 6.3e+20, "distance_to_the_next_valence_band_of_its_spin_eV": 0.0}, "ground_state": {"method": "r²SCAN+U+rVV10", "program": "dft", "energy_above_hull_meV_per_atom": 16, "magnetic_order": "antiferromagnetic"}, "notes_on_the_results": {"notes": ["Electrons: 0.43 mₑ in the ab plane and 57 along c, with a harmonic mean of 0.64. Their density-of-states mass, with all bands and valleys, is 2.00 mₑ. Two bands of one spin meet at the edge, to within 5 meV.", "The magnetic cell is twice as large as the crystal's primitive cell. That folds the bands, so the next band can be the same one, brought from another wavevector."], "on_the_method": {"known_error": "We have no test on magnets or on bands as narrow as its holes', whose masses depend strongly on the functional and the U, and whose real carriers often hop as small polarons."}}, "run_times": {"this_property": ["r²SCAN+U+rVV10 single point with band energies, 7 runs (24 atoms, 64 k-points, spin-polarised): from 34 s (bands at 27 k-points) to 4.9 min (bands at 165 k-points) on 16 vCPUs, summing to 12 min.", "BoltzTraP2, band interpolation and Boltzmann transport (24 atoms, 16 bands, 647 irreducible k-points): 16 s on 4 vCPUs (AMD EPYC).", "Together these used 3.2 vCPU-hours."]}}